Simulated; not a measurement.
{"formula": "Na2HfSnS4", "space_group": "P2/m", "property": "orbital make-up of the electronic states", "method": {"name": "r²SCAN, with Löwdin's projections of the states", "program": "our DFT code", "known_error": "In our tests on 61 crystals, our DFT code and VASP agreed within 0.05 eV on a centre and 1 point on a share nine times in ten, but another choice of orbitals often changes a share by 10 to 60% of itself, and typically moves a centre by 0.1 eV, or by 0.3 for an early metal's d and 0.7 for a metal's p."}, "notes": ["Our DFT code projects the states on free atoms' orbitals, made orthogonal by Löwdin's method, and our own script averages over energy, so counts and shares are approximate.", "A shell's centre is the mean energy of the middle 80% of its filled states, over all its element's atoms, and its marks are the means around their 10% and 90% points. Its count includes its share of the bonds, so a formally empty shell has one too.", "Energies are from the valence-band top, and states are counted down to −17 eV. A shell may have gaps between its marks, so its centre is a mean and needn't be a level. Weight in a distant band can pull a mark far out, and the centre too.", "The shares of the highest filled and the lowest empty state are means over any states that are degenerate with them. Those within 0.3 eV can differ, since a flatter band nearby can outweigh that state.", "The rest of the states lies in shells that aren't named, such as most elements' outer s, or in no orbital, as between the atoms. Most metals' empty p shells aren't projected on, so their neighbours' counts and shares take in part of that weight.", "These states are calculated without spin–orbit coupling, which would split Hf 5d and Sn 5p."], "caution": "The crystal's structure or ground state is in some doubt; see the notes after the results.", "structure": {"cell": {"a": 6.864, "b": 3.852, "c": 6.992, "beta": 108.36}, "sites": [["Na", "1a", 0, 0, 0], ["Na", "1f", 0, 0.5, 0.5], ["Hf", "1e", 0.5, 0.5, 0], ["Sn", "1g", 0.5, 0, 0.5], ["S", "2m", 0.2825, 0, 0.7817], ["S", "2n", 0.2747, 0.5, 0.2259]], "relaxed_in": "r²SCAN", "starting_structure": "a calculated one from the Alexandria database"}, "values": {"filled_shells": {"Hf 5d": {"electrons_per_atom": 2.6, "centre_eV": null, "lower_mark_eV": null, "upper_mark_eV": -1.8}, "Sn 5s": {"electrons_per_atom": 1.9, "centre_eV": -5.72, "lower_mark_eV": -9.9, "upper_mark_eV": -0.8}, "Sn 5p": {"electrons_per_atom": 1.6, "centre_eV": null, "lower_mark_eV": null, "upper_mark_eV": -3.1}, "S 3p": {"electrons_per_atom": 4.8, "centre_eV": -3.85, "lower_mark_eV": -5.7, "upper_mark_eV": -2.2}}, "shares_within_0.3_eV_of_the_valence_band_top_percent": {"S 3p": 57, "Sn 5s": 31, "Hf 5d": 6, "Sn 5p": 1, "the rest": 5}, "shares_within_0.3_eV_of_the_conduction_band_bottom_percent": {"Hf 5d": 78, "S 3p": 9, "the rest": 13}, "shares_of_the_highest_filled_state_percent": {"S 3p": 63, "Sn 5s": 33, "the rest": 4}, "shares_of_the_lowest_empty_state_percent": {"Hf 5d": 80, "S 3p": 6, "the rest": 14}}, "ground_state": {"method": "r²SCAN", "program": "our DFT code", "energy_above_hull_meV_per_atom": 65, "magnetic_order": "none"}, "notes_on_the_results": {"notes": ["Part of Hf 5d lies far down, among the s bands, which pull its lower mark down to −12.7 eV, and can pull its centre too, which comes out at −5.07 eV, so neither is given as a value.", "Part of Sn 5p lies far down, among the s bands, which pull its lower mark down to −13.7 eV, and can pull its centre too, which comes out at −6.01 eV, so neither is given as a value.", "The remaining notes are on the crystal's structure and ground state.", "In r²SCAN, a gap as narrow as this crystal's is often half the real one, or less."]}, "run_times": {"this_property": ["Our DFT code, r²SCAN single point with density of states (8 atoms, 200 k-points, 1,215-point k-mesh for the density of states): 30 s on 16 vCPUs (Intel Xeon)."]}}